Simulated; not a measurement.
{"step": "CH3CH(O)CH2NCH2* → CH3CH(O)CH2NCH* + H*", "face": "δ-Ni₂Si(100)", "about": "Part of a network of reactions for the thermal atomic layer deposition of Ni2Si on itself. The slab was cut from the crystal at rev-vdW-DF2's lattice (a = 5.016, b = 3.715, c = 7.040 Å), and is 6.9 Å thick, with its lowest 44% of atoms held and Ni outermost. In rev-vdW-DF2 it had the lowest surface energy, by only 1 to 3%, of 57 endings of 9 low-index faces that aren't polar, each in its smallest cell, at chemical potentials midway between those of the film's equilibria with its two neighbouring solids. In rev-vdW-DF2's tests of this slab with Cl, CO and an adatom, a finer k-mesh than the energies' moved an energy of adsorption by up to 0.007 eV (0.5%), a wider cell (where the site was the same) by 0.009 eV (0.7%), and more held layers by 0.07 eV (5.0%), where the percentages are of those energies' mean size. The film is taken to be this form of the crystal, though it may grow in another, or be amorphous.", "method": "Plane-wave PAW DFT in our DFT code. rev-vdW-DF2 made the structures and vibrations, from starts that learned potentials proposed, and r²SCAN+rVV10, optB88-vdW and RPBE are single points on those structures. optB88-vdW is close kin to rev-vdW-DF2, so their agreement shows little, and RPBE has no dispersion, so it binds large fragments too weakly. A star marks what is adsorbed. Each fragment is alone in its cell on a clean face, where a film that grows is crowded and rough. Energies are electronic, with no zero-point energy unless they say so. The slab is Ni48Si24, with its lowest 32 atoms held, in a cell of 1.05 nm² by 25 Å, with a dipole correction. Its k-mesh is 2×2 shifted for structures and 3×3 for energies, which are extrapolated from a Gaussian smearing of 0.2 eV. Each energy had a search for lower electronic states. rev-vdW-DF2's also tested for a magnet, and the other methods have spin only where it found one. Wavenumbers are with the slab held still, so by the reduced mass the stretch of a bond to one of its atoms is too low, by up to about half where that atom is much the lighter. Reactants and products are each at their lowest found, and apart, from runs that aren't among those timed here. Atoms count as bonded within 1.22 times the sum of their covalent radii plus 0.1 Å, and hollows of different stacking aren't told apart.", "search": "The learned potential PET-MAD began 18 scans and 40 guesses with the bonds half made, and refined the lowest, which it also tried at 24 other places. Another learned potential climbed from 32 copies of the lowest tops. DFT tried 1 of the lowest paths, and a lower one may exist. Moves between sites and conformers are taken to be faster than the step. One calculator jumped between all these structures, which is the likely cause of any warning on its trajectory's energy.", "known_errors": ["Against 15 barriers of small molecules on Ru, Rh, Ir and NiAl, derived from measurements (three are those of functionals that match molecular beams, one of them RPBE), the mean absolute error was 0.41 eV (46% of the mean size) in rev-vdW-DF2, 0.50 (55%) in r²SCAN+rVV10, 0.35 (39%) in optB88-vdW and 0.16 (18%) in RPBE. On average rev-vdW-DF2 put the 7 from the gas 0.56 eV (77%) too low, the 5 splittings on the surface 0.29 eV (31%) too low and the 3 recombinations 0.28 eV (22%) too high. In rev-vdW-DF2, 29 differences between them of over 0.2 eV (0.87 on average) were 58% off, and 86% had the right sign. So rev-vdW-DF2 missed our pass mark (0.2 eV and 25%, with differences under 50% off and 85% right in sign). RPBE met it. Trends between faces are barely tested. No measured case had a halogen, a precursor or a large ligand, or was on Mo or a silicide.", "A random 162 steps were searched again on PET-MAD alone, about three times as hard and from another seed. In rev-vdW-DF2 its top was over 0.1 eV lower (about 14% of a typical barrier) in 24, and that much higher in 11. Only 10 of the lower ones were converged saddles that lead to the products, and those were at most 0.5 eV lower.", "As a test of the program alone, VASP made r²SCAN+rVV10 single points on the same structures for 1099 steps of smaller fragments without spin. Its barriers differed from our DFT code's by a mean 0.004 eV (0.6% of their mean size), and by at most 0.03."], "outcome": "The top is a saddle that was converged on DFT's forces, with a negative curvature along its mode. DFT relaxations from its two sides gave the structures before and after it. Those could stop at 0.05 eV/Å, so either may be a shelf and no true minimum.", "top_above_the_reactants_eV": {"rev-vdW-DF2": 0.44, "r²SCAN+rVV10": 0.36, "optB88-vdW": 0.57, "RPBE": 0.67, "range": "0.31 eV, 61% of their mean size (0.21 eV without RPBE)"}, "reaction_energy_eV": {"rev-vdW-DF2": 0.06, "r²SCAN+rVV10": -0.01, "optB88-vdW": 0.16, "RPBE": 0.27, "range": "0.28 eV, 224% of their mean size (0.17 eV without RPBE)", "signs": "too near zero to tell"}, "rates": {"about": "By transition-state theory, at kT/h over the highest in free energy of the top and the two sides, with no tunnelling, diffusion or count of equivalent paths. Where two fragments meet, a constant is per site, and is to be multiplied by both coverages. The adsorbate's atoms vibrate harmonically on a rigid slab, with imaginary modes and those under 50 cm⁻¹ raised to that, which understates the entropy of what is loosely bound.", "°C": [200, 300, 400], "forward": {"rev-vdW-DF2_zero_point_change_to_the_top_eV": -0.16, "rev-vdW-DF2_prefactor_over_the_top_at_300_°C_per_s": "1.4e+12", "log10_rate_constant_per_s": {"rev-vdW-DF2": [9.2, 9.8, 10.2], "r²SCAN+rVV10": [10.0, 10.4, 10.7], "optB88-vdW": [7.8, 8.6, 9.2], "RPBE": [6.7, 7.7, 8.4], "range": [3.3, 2.7, 2.3], "range_without_RPBE": [2.2, 1.8, 1.5]}}, "backward": {"rev-vdW-DF2_zero_point_change_to_the_top_eV": -0.01, "rev-vdW-DF2_prefactor_over_the_top_at_300_°C_per_s": "7.7e+12", "log10_rate_constant_per_s": {"rev-vdW-DF2": [8.9, 9.7, 10.2], "r²SCAN+rVV10": [9.0, 9.7, 10.2], "optB88-vdW": [8.6, 9.4, 9.9], "RPBE": [8.7, 9.4, 10.0], "range": [0.4, 0.3, 0.3], "range_without_RPBE": [0.4, 0.3, 0.3]}}}, "in_rev-vdW-DF2": {"apart": {"CH3CH(O)CH2NCH2*": "N to 1 Ni; O to 1 Ni and 1 Si", "CH3CH(O)CH2NCH*": "C to 1 Ni; N to 1 Ni; O to 1 Ni and 1 Si", "H*": "H to 2 Ni"}, "along_the_path": {"before": {"eV_against_the_top_on_the_structures_mesh": -0.41, "parting_C1–H2_Å": 1.15, "bonded": "C to 1 Ni; H to 1 Ni; N to 1 Ni; O to 1 Ni and 1 Si"}, "top": {"eV_against_the_top_on_the_structures_mesh": 0.0, "parting_C1–H2_Å": 1.7, "bonded": "C to 1 Ni; H to 1 Ni; N to 1 Ni; O to 1 Ni and 1 Si"}, "after": {"eV_against_the_top_on_the_structures_mesh": -0.35, "parting_C1–H2_Å": 2.56, "bonded": "C to 1 Ni; H to 2 Ni; N to 1 Ni; O to 1 Ni and 1 Si"}}, "at_the_top": {"bonds_to_the_slab_Å": {"C1–Ni(s)": [1.89], "H2–Ni(s)": [1.51], "N4–Ni(s)": [1.94], "O14–Si(s)": [1.72], "O14–Ni(s)": [2.13]}, "own_bonds_Å": {"C1–N4": 1.31, "N4–C5": 1.47, "C5–C8": 1.54, "C8–C10": 1.52, "C8–O14": 1.44}, "bader_charge_e": -1.08, "bader_charges_e": {"C1": 0.44, "N4": -1.11, "C5": 0.32, "C8": 0.47, "C10": 0.03, "O14": -1.29}, "work_function_eV": {"clean": 4.95, "with_it": 4.07}, "d_band_centre_of_the_bonded_atoms_when_clean_eV": -1.44, "largest_move_of_a_slab_atom_Å": 0.4, "wavenumbers_cm-1": "812i 63 108 177 203 216 237 263 280 355 382 461 480 515 581 685 821 863 892 914 982 1057 1097 1106 1191 1260 1268 1309 1316 1358 1405 1428 1437 1444 1778 2871 2899 2918 2941 2989 3013 3019", "structure_Å": "C1 0.00 0.00 1.57; H2 0.58 1.55 1.15; H3 -0.65 0.05 2.47; N4 0.91 -0.94 1.56; C5 0.75 -2.03 2.54; H6 1.71 -2.54 2.69; H7 0.41 -1.62 3.51; C8 -0.31 -3.04 2.06; H9 -1.24 -2.49 1.82; C10 -0.58 -4.13 3.08; H11 -1.30 -4.85 2.67; H12 -1.00 -3.70 4.00; H13 0.35 -4.67 3.32; O14 0.15 -3.68 0.85; Ni(s) -0.41 1.09 0.09; Ni(s) 2.07 -1.23 0.04; Si(s) 0.68 -2.97 -0.63; Ni(s) -0.98 -4.72 -0.62"}}, "run_times": ["a search for a fragment's poses with the learned potential PET-MAD (86 atoms): 684 s on 16 vCPUs (AMD EPYC).", "a search for a step's saddles with the learned potential PET-MAD (86 atoms): 829 s on 16 vCPUs (AMD EPYC).", "rev-vdW-DF2 search for a saddle and its ends in our DFT code, with the learned potential PET-MAD choosing the steps (86 atoms): 665 s on 16 vCPUs (Intel Xeon).", "rev-vdW-DF2 relaxation of a slab in our DFT code (72 atoms): 23 s on 16 vCPUs (AMD EPYC).", "rev-vdW-DF2 single point on a slab in our DFT code, with a search for lower electronic states, 3 runs (72 to 86 atoms): 17 to 838 s each on 16 vCPUs (AMD EPYC, Intel Xeon).", "r²SCAN+rVV10 single point on a slab in our DFT code, with a search for lower electronic states, 2 runs (72 to 86 atoms): 100 to 157 s each on 16 vCPUs (AMD EPYC).", "optB88-vdW single point on a slab in our DFT code, with a search for lower electronic states, 2 runs (72 to 86 atoms): 37 to 77 s each on 16 vCPUs (AMD EPYC).", "RPBE single point on a slab in our DFT code, with a search for lower electronic states, 2 runs (72 to 86 atoms): 30 to 40 s each on 16 vCPUs (AMD EPYC).", "searches for saddles and their ends with a learned potential, and not DFT (86 atoms): 28 s on one shared H100.", "rev-vdW-DF2 force constants of an adsorbate by finite differences in our DFT code, 3 runs (86 atoms): 403 to 611 s each on 16 vCPUs (AMD EPYC)."]}